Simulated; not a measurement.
{"formula": "Y3Mg3RhZn2", "space_group": "P-62m", "property": "optical response and colour of a metal", "method": {"name": "r²SCAN", "program": "dft", "known_error": "In our tests on 21 metals, its reflectance near 633 nm missed the measured one by 4 percentage points in the median, but by 19 to 28 in copper, TiN and AuAl₂, and in an earlier test by 38 in VN."}, "notes": ["The spectrum is that of independent particles, without local fields or spin–orbit coupling. The free electrons' damping isn't calculated, but taken as 0.1 eV. The transitions between bands are smeared by 0.1 eV, and their lifetimes, which would smooth peaks and dips, are left out.", "A reflectance is a flat surface's at normal incidence, and the colour is that of its mirror reflection in daylight. They and ε are means over polarisations. The film is free-standing and has that mean ε, and the sunlight is AM1.5G. The sphere is far smaller than the wavelength, and a value for a range is a mean over photon energy. The dip is the lowest clear local minimum from 390 to 750 nm, and its place is only rough.", "The lowest plasmon is taken as the first energy at which ε₁ rises through zero with an ε₂ under 2, or under 5 if that zero is sharp. The strongest peak of energy loss can lie far higher. Over 8 eV ε₁ often grazes zero, so the plasmon can be many eV wide, and another zero could have counted. Its energy hasn't been tested against measurement."], "structure": {"cell": {"a": 7.357, "c": 4.263}, "sites": [["Y", "3f", 0.4025, 0, 0], ["Mg", "3g", 0.7634, 0, 0.5], ["Rh", "1a", 0, 0, 0], ["Zn", "2d", "1/3", "2/3", 0.5]], "relaxed_in": "r²SCAN", "starting_structure": "a calculated one from the Open Quantum Materials Database"}, "values": {"unscreened_plasma_energy_of_free_electrons_eV": 3.54, "least_unscreened_plasma_energy_over_polarisations_eV": 3.05, "polarisation_of_plasmon_and_onset": "along c", "lowest_plasmon_eV": 11.66, "interband_onset_eV": null, "reflectance_percent": {"450 nm": 45, "550 nm": 60, "633 nm": 63, "650 nm": 63}, "permittivity_at_633_nm": {"ε1": -8.5, "ε2": 15}, "dip_in_reflectance": {"wavelength_nm": 420, "reflectance_percent": 42}, "interband_ε2": {"0.5 eV": 53, "0.75 eV": 50, "1 eV": 41, "1.25 eV": 18, "1.5 eV": 14, "2 eV": 14, "3 eV": 8.9, "5 eV": 5.7}, "plasmonic_quality_−ε1/ε2_at_633_nm": 0.56, "colour_CIELAB": {"L*": 82, "a*": -1, "b*": 13, "C*": 13}, "sunlight_absorbed_by_an_opaque_piece_percent": 37, "daylight_through_a_10_nm_film_percent": 35, "width_of_hyperbolic_range_eV": 0.0, "absorption_of_a_small_sphere_in_water_um2_per_um3": {"400 to 700 nm": 26, "700 to 1350 nm": 6.4}, "mean_interband_ε2_from_800_to_2500_nm": 34}, "ground_state": {"method": "r²SCAN", "program": "dft", "energy_above_hull_meV_per_atom": 43, "magnetic_order": "none"}, "notes_on_the_results": {"notes": ["The free electrons' plasma energy is 3.54 eV (3.1 across c and 4.4 along c). The plasmon is given for light polarised along c, where the crystal conducts best. That polarisation's ε₁ first rises through zero at 2.84 eV, but with an ε₂ of 5.8 that is too damped to count as a plasmon. The lowest zero that is sharp, or has little loss, is the plasmon at 11.66 eV.", "Up to 8 eV, the mean ε₂ of the transitions between bands has local peaks of 19 at 1.8 eV and 7.1 at 4.7 eV. For light polarised along c, the ε₂ of the transitions between bands is already over 1 at 0.3 eV, the lowest energy that is looked at, so no onset is given. A clear window, in which it stays under 1 just above the plasmon, is looked for only where the plasmon lies under 5 eV.", "At 633 nm, by axis, ε is −6.5 + 16i across c and −13 + 13i along c. Depending on the polarisation, it reflects 59% across c and 70% along c, a contrast of 11 points.", "Between 0.5 and 5 eV, a small sphere of it in water absorbs with its most prominent peak at 3.84 eV, where its cross-section for each volume is 74 μm² per μm³ and ε is −2.4 + 4.4i for the polarisation that absorbs most. The sphere's plasmon needs ε₁ near −3.5 and a small ε₂.", "From 3.52 eV to 3.79 eV, ε₁ is negative for one polarisation and positive for another, and that is the widest of several such stretches. But to count as hyperbolic it has to be larger in size than ε₂ in both, and no such range is 0.05 eV wide. Within that stretch it comes nearest at 3.64 eV, where ε is −4.0 + 5.8i across c and 0.85 + 6.7i along c."]}, "run_times": {"this_property": ["r²SCAN single point with independent-particle optics (9 atoms, 360 k-points, 131 bands, k·p interpolation between the k-points): 96 s on 4 vCPUs (AMD EPYC)."]}}